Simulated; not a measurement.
{"formula": "Ba4RhSbO8", "space_group": "Cmmm", "property": "self-trapping of a carrier as a small polaron", "of": {"carrier": "hole"}, "method": {"name": "r²SCAN supercell at one k-point, searched from several distortions in PBEsol, with the carrier's self-interaction avoided by taking its energy from an orbital of the distorted, neutral cell and its forces from a run with a twentieth of it, and corrected for the cell's size", "program": "VASP 6.6.1, with our DFT code for the permittivities, and pydefect 0.10.1 for the correction", "known_error": "In 34 cases in oxides and halides, of which only three were free holes, it agreed with measurement on whether a carrier traps itself."}, "notes": ["The values leave out spin–orbit coupling."], "caution": "Some of these results are doubtful; see the notes after them.", "values": {"trapping_energy_eV": null}, "structure": {"cell": {"a": 5.76, "b": 13.321, "c": 5.76}, "sites": [["Ba", "4i", 0, 0.3535, 0], ["Ba", "4j", 0, 0.144, 0.5], ["Rh", "2a", 0, 0, 0], ["Sb", "2c", 0.5, 0, 0.5], ["O", "4i", 0, 0.158, 0], ["O", "4j", 0, 0.3509, 0.5], ["O", "8o", 0.2535, 0, 0.2576]], "relaxed_in": "r²SCAN", "starting_structure": "a guess, made by putting other elements into another crystal's structure, and relaxing or resizing it with learned potentials"}, "ground_state": {"method": "r²SCAN", "program": "our DFT code", "energy_above_hull_meV_per_atom": 0, "magnetic_order": "none"}, "notes_on_the_results": {"notes": ["The supercell has 84 atoms, and its images lie 11.5 Å apart. In that cell, at one mean-value k-point, away from Γ, VASP relaxed six starting distortions with PBEsol. In r²SCAN, at that k-point, the undistorted cell's highest filled orbital is 57% on Rh and 39% on O, counting only what lies within spheres about the atoms. The hole's level is the energy of the highest filled orbital of the distorted, neutral cell.", "Self-trapping energy: not settled, since from one starting structure its level reached the other band edge, which a semilocal gap puts too near, and the method can't follow it there.", "The remaining notes are on the crystal's structure and ground state.", "In our tests on compounds of Rh, Ir, Pd, Pt or Au with oxygen or a halogen, so narrow a gap in r²SCAN was typically 45 to 65% narrower than HSE06's, which may itself be too wide."]}, "run_times": {"this_property": ["Our DFT code, r²SCAN single point (14 atoms, 48 k-points): 5 s on 4 vCPUs (AMD EPYC).", "Our DFT code, r²SCAN DFPT Γ-point phonons, permittivity and Born charges with their ground state (14 atoms, 200 k-points, further k-points of its own for the field's response): 98 s on 16 vCPUs (AMD EPYC)."]}}